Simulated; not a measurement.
{"formula": "Sr2InOsO6", "space_group": "P2_1/c", "property": "band gap and magnetic moments under pressure", "method": {"name": "r²SCAN, from cells of slightly less and more volume with the shape and atoms relaxed, at 0 K", "program": "dft", "known_error": "In our tests of r²SCAN on nine mostly stiff crystals without moments, the gap's dE/d ln V was on average 1.0 eV from the measured one and its dE/dP 7 meV per GPa, though a soft crystal's error per GPa can be many times that, and those tests say nothing of a magnet's slopes."}, "notes": ["The slopes leave out spin–orbit coupling, which can change them.", "The remaining notes are on the crystal's structure and ground state.", "With spin–orbit coupling a gap in r²SCAN is usually too narrow, so it needn't be nearer the real one than the gap without.", "The magnetic orders were compared without spin–orbit coupling, which is strong on Os, and can change which is lowest.", "r²SCAN can choose the wrong magnetic order, or give one to a crystal that really has none."], "caution": "Some of these results are doubtful; see the notes after them.", "structure": {"cell": {"a": 5.701, "b": 5.718, "c": 9.858, "beta": 125.16}, "sites": [["Sr", "4e", 0.2566, 0.0318, 0.7502], ["In", "2a", 0, 0, 0], ["Os", "2d", 0.5, 0, 0.5], ["O", "4e", 0.1914, 0.0145, 0.2614], ["O", "4e", 0.263, 0.7049, 0.0361], ["O", "4e", 0.3348, 0.226, 0.0376]], "relaxed_in": "r²SCAN", "starting_structure": "a calculated one from the Materials Project"}, "values": {"gap_slope_with_pressure_meV_per_GPa": 6.7, "gap_slope_with_log_volume_eV": -1.09, "least_direct_gap_slope_with_log_volume_eV": null, "log_moment_slope_with_log_volume": 0.08, "hydrostatic_bulk_modulus_GPa": 163}, "ground_state": {"method": "r²SCAN", "program": "dft", "energy_above_hull_meV_per_atom": 0, "band_gap_eV": 1.29, "band_gap_with_spin_orbit_eV": 1.12, "magnetic_order": "antiferromagnetic"}, "notes_on_the_results": {"notes": ["With 2% less and more volume (steps of 0.02 in ln V), and the shape and atoms relaxed, in the same magnetic order, the pressure changes by +3.42 and −3.12 GPa, which is a bulk modulus of 163 GPa. Each 1% of volume changes a by 0.30%, b by 0.37% and c by 0.32%, and the angles too.", "The r²SCAN gap changes by +18 meV when squeezed and by −26 meV when stretched, so dE/d ln V is −1.09 eV and dE/dP is 6.7 meV per GPa.", "The least direct gap changes by −13 meV when squeezed and by −9 meV when stretched. Those make no single slope. The squeezed side alone gives a dE/d ln V of 0.67 eV and the stretched side −0.44, and neither counts as a result.", "The integral of the spin density's size, which is 0.30 μB per atom, changes by −0.16% when squeezed and by +0.15% when stretched, so d ln m/d ln V is 0.08.", "The remaining notes are on the crystal's structure and ground state.", "Learned potentials relaxed some other structures of this formula and put them higher, and DFT didn't calculate them, so one may still be lower.", "The ground state's band edges weren't searched for again with spin–orbit coupling, so its gap with that may be too wide.", "Without a U, the gap in r²SCAN of a compound with moments on an open d shell can be several times too narrow."]}, "run_times": {"this_property": ["r²SCAN relaxation in a fixed cell, 9 runs (40 atoms, 80 k-points, spin-polarised): from 2.2 min (3 steps) to 2.8 min (4 steps) on 16 vCPUs (AMD EPYC), summing to 22 min.", "r²SCAN single point with band energies, 3 runs (40 atoms, 80 k-points, bands at 55 k-points, spin-polarised): 66 to 77 s each on 16 vCPUs (AMD EPYC), summing to 3.6 min.", "Together these used 6.9 vCPU-hours."]}}